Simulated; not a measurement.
{"formula": "PtSi", "space_group": "Pnma", "property": "dilute substitutional solute", "of": {"solute": "Sn"}, "method": {"name": "r²SCAN supercell, relaxed in a fixed cell and corrected for its strain", "program": "dft", "known_error": "In pure non-magnetic metals, plain r²SCAN missed 22 measured heats of solution by 0.13 eV on average and up to 0.5, 32 changes of volume by 0.6 Å³ and up to 3.8, with transition metals' the worst, and 18 bindings with a vacancy by 0.07 eV and up to 0.2, and all three heats at saturation were 0.3 to 0.7 eV too high; no compound was checked."}, "notes": ["One atom of Sn took the place of one of Si or Pt in a supercell of 64 atoms that repeats every 10.9 Å, and the atoms were relaxed in the fixed cell. Each of two unlike sites was calculated.", "No site between the atoms was calculated. Each relaxation kept its starting symmetry, so a lower form with less would have been missed. Zero-point motion and the entropy of vibrations are left out.", "The values leave out spin–orbit coupling."], "values": {"replaces": "Si", "heat_of_solution_from_its_element_eV": 0.41, "chemical_potential_of_the_replaced_atom_for_that_heat_from_its_element_eV": -0.44, "heat_of_solution_at_saturation_eV": 0.69, "change_of_volume_Å3_per_solute_atom": 8.3}, "structure": {"cell": {"a": 5.616, "b": 3.61, "c": 5.95}, "sites": [["Pt", "4c", 0.0069, 0.25, 0.1938], ["Si", "4c", 0.3223, 0.25, 0.9176]], "relaxed_in": "r²SCAN", "starting_structure": "a measured one from the Crystallography Open Database"}, "ground_state": {"method": "r²SCAN", "program": "dft", "energy_above_hull_meV_per_atom": 0, "magnetic_order": "none"}, "notes_on_the_results": {"notes": ["Its heat of solution on Si is 0.41 eV, counted from grey Sn (space group Fd-3m). That is for the growth of the host that favours the solute most, with a chemical potential, counted from the element at 0 K, of −0.44 eV for Si, in equilibrium with solid Pt₆Si₅ from the Materials Project. It would be 3.15 eV on Pt, in the growth that favours each. At saturation the heat on Si is 0.69 eV, with chemical potentials, counted from the elements at 0 K, of −0.27 eV for Sn and −0.44 eV for Si, in equilibrium with solid PtSn from the Materials Project. The higher that is, the less dissolves. r²SCAN puts grey tin about 0.1 eV too low beside the metal, which raises a heat that is counted from it.", "Relaxing moves the nearest atoms: 6 Pt by 0.08 to 0.20 Å outwards; 2 Si by 0.04 Å outwards on average. By the cell's stress and the host's bulk modulus, each atom of Sn would swell the crystal by 8.3 Å³, or 55% of a mean atom's volume. For the fixed cell's strain, 0.03 eV has been taken off its energy there. No moment was put on the solute."]}, "run_times": {"this_property": ["Choice of a supercell: 3 s on 16 vCPUs (Intel Xeon).", "r²SCAN single point, 3 runs (8 atoms, 1,152 k-points): 19 to 21 s each on 4 vCPUs (AMD EPYC), summing to 59 s.", "r²SCAN single point, 4 runs (64 atoms): from 59 s (16 k-points, spin-polarised) to 2.8 min (144 k-points) on 16 vCPUs (AMD EPYC), summing to 7.2 min.", "r²SCAN relaxation in a fixed cell, 4 runs (64 atoms, 16 k-points): from 39 s (4 steps) to 46 s (5 steps) on 16 vCPUs (AMD EPYC), summing to 2.8 min.", "Together these used 2.7 vCPU-hours.", "Its runs, timed or not, include those on the perfect crystal, but not any shared ones behind its elements' energies and its competing phases."]}}